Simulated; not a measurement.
{"formula": "LiTlCeBr6", "space_group": "P-31c", "property": "orbital make-up of the electronic states", "method": {"name": "r²SCAN+rVV10, with Löwdin's projections of the states", "program": "our DFT code", "known_error": "In our tests on 61 crystals, our DFT code and VASP agreed within 0.05 eV on a centre and 1 point on a share nine times in ten, but another choice of orbitals often changes a share by 10 to 60% of itself, and typically moves a centre by 0.1 eV, or by 0.3 for an early metal's d and 0.7 for a metal's p."}, "notes": ["Our DFT code projects the states on free atoms' orbitals, made orthogonal by Löwdin's method, and our own script averages over energy, so counts and shares are approximate.", "A shell's centre is the mean energy of the middle 80% of its filled states, over all its element's atoms, and its marks are the means around their 10% and 90% points. Its count includes its share of the bonds, so a formally empty shell has one too.", "Energies are from the valence-band top, and states are counted down to −12 eV, or −17 for Tl 6s, Tl 6p, Ce 5d and Br 4p. A shell may have gaps between its marks, so its centre is a mean and needn't be a level. Weight in a distant band can pull a mark far out, and the centre too.", "The shares of the highest filled and the lowest empty state are means over any states that are degenerate with them. Those within 0.3 eV can differ, since a flatter band nearby can outweigh that state.", "The rest of the states lies in shells that aren't named, such as most elements' outer s, or in no orbital, as between the atoms. Most metals' empty p shells aren't projected on, so their neighbours' counts and shares take in part of that weight.", "The d shell of Ce is wide enough to take in part of the neighbours' states, so its weight in the filled states can be too high.", "These states are calculated without spin–orbit coupling, which would split Br 4p, Ce 4f and Tl 6p.", "The remaining notes are on the crystal's structure and ground state.", "r²SCAN leaves the 4f electron of trivalent Ce at the Fermi level, which can make an insulator a metal. A partly filled 4f shell has several states in r²SCAN, and a calculation can end in one that is up to 0.1 eV per atom above the lowest.", "Without spin–orbit coupling, the gap in r²SCAN+rVV10 of a halide of Tl or Pb is typically about 10% too narrow."], "caution": "The crystal's structure or ground state is in some doubt; see the notes after the results.", "values": {"filled_shells": {"Tl 6s": {"electrons_per_atom": 1.9, "centre_eV": -3.37, "lower_mark_eV": -4.6, "upper_mark_eV": -0.3}, "Tl 6p": {"electrons_per_atom": 0.8, "centre_eV": null, "lower_mark_eV": null, "upper_mark_eV": -1.4}, "Ce 5d": {"electrons_per_atom": 2.0, "centre_eV": null, "lower_mark_eV": null, "upper_mark_eV": -1.5}, "Ce 4f": {"electrons_per_atom": 1.0, "centre_eV": -1.3, "lower_mark_eV": -2.0, "upper_mark_eV": -0.5}, "Br 4p": {"electrons_per_atom": 5.3, "centre_eV": -1.83, "lower_mark_eV": -2.9, "upper_mark_eV": -1.0}}, "shares_within_0.3_eV_of_the_valence_band_top_percent": {"Br 4p": 63, "Tl 6s": 25, "Ce 4f": 8, "Ce 5d": 1, "the rest": 2}, "shares_within_0.3_eV_of_the_conduction_band_bottom_percent": {"Ce 4f": 96, "Br 4p": 3}, "shares_of_the_highest_filled_state_percent": {"Br 4p": 59, "Tl 6s": 25, "Ce 4f": 14, "the rest": 1}, "shares_of_the_lowest_empty_state_percent": {"Ce 4f": 100}}, "structure": {"cell": {"a": 7.121, "c": 13.787}, "sites": [["Li", "2c", "1/3", "2/3", 0.25], ["Tl", "2b", 0, 0, 0], ["Ce", "2d", "2/3", "1/3", 0.25], ["Br", "12i", 0.0056, 0.3734, 0.134]], "relaxed_in": "r²SCAN+rVV10", "starting_structure": "a calculated one from the Alexandria database"}, "ground_state": {"method": "r²SCAN+rVV10", "program": "our DFT code", "energy_above_hull_meV_per_atom": 34, "magnetic_order": "none"}, "notes_on_the_results": {"notes": ["Part of Tl 6p lies far down, among the s bands, which pull its lower mark down to −14.0 eV, and can pull its centre too, which comes out at −4.37 eV, so neither is given as a value.", "Part of Ce 5d lies far down, among the s bands, which pull its lower mark down to −14.0 eV, and can pull its centre too, which comes out at −3.64 eV, so neither is given as a value.", "The remaining notes are on the crystal's structure and ground state.", "Its Ce comes out tetravalent, with no moment, which is doubtful in a compound without N, O, F or Cl: in our tests Ce was trivalent in all 30 such compounds that had a gap and a measured structure, though most of their formulas ask for that. So the real crystal, if it exists, may have moments on Ce, and then a narrower gap or none, whatever the method's usual error."]}, "run_times": {"this_property": ["Our DFT code, r²SCAN+rVV10 single point with density of states (18 atoms, 75 k-points, 324-point k-mesh for the density of states): 61 s on 16 vCPUs (Intel Xeon)."]}}